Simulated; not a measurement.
{"formula": "VCr14Fe", "space_group": "Cmmm", "property": "magnetic ground state among collinear orders", "method": {"name": "r²SCAN", "program": "dft", "known_error": "On metals of V to Ni other than oxides and halides in our tests, it told rightly whether a magnet has a net moment or is an antiferromagnet in 82 of 96, made strong magnets' net moments 14% too large on average, and gave moments to 13 of 22 that have no magnetic order. Its competing phases and elements may have used any of our builds. Put on one zero, their energies agreed within 0.13 meV per atom in nine of ten, but about one magnetic run in fifty ended in another state."}, "notes": ["The moments are spins alone, and a site's is that within a sphere whose radius is about 0.4 of its atom's shortest bond.", "A label such as Cr1 counts that element's sites, in the structure's order.", "The polarisation is averaged over about 0.1 eV.", "Moments that are too large can reverse the polarisation's sign, as they do in iron.", "r²SCAN puts the magnetic metals Cr, Fe and Co too low in energy beside many of their compounds, so one that has been made can seem unstable, most of all where that element is among its competing phases.", "In our tests r²SCAN made most magnetic metals' net moments too large, a few by over half. A weak moment can be several times too large, and even a large one may not be real.", "r²SCAN's large moments on Cr made several metals' volumes over 5% too large in our tests."], "caution": "Some of these results are doubtful; see the notes after them.", "structure": {"cell": {"a": 5.891, "b": 8.37, "c": 8.387}, "sites": [["V", "2a", 0, 0, 0], ["Cr", "2c", 0.5, 0, 0.5], ["Cr", "2d", 0, 0, 0.5], ["Cr", "4e", 0.25, 0.25, 0], ["Cr", "4f", 0.25, 0.25, 0.5], ["Cr", "8n", 0, 0.2507, 0.251], ["Cr", "8o", 0.2508, 0, 0.2494], ["Fe", "2b", 0.5, 0, 0]], "relaxed_in": "r²SCAN", "starting_structure": "a calculated one from the Alexandria database"}, "values": {"magnetic_order": "ferrimagnetic", "kind_of_order_is_decided_in_this_method": false, "net_moment_μB_per_formula_unit": 1.05, "magnetisation_T": 0.059, "site_moments_μB": {"V": 1.73, "Cr1": 2.5, "Cr2": 2.52, "Cr3": -2.24, "Cr4": -2.46, "Cr5": 2.52, "Cr6": -2.35, "Fe": 3.03}, "spin_polarisation_at_fermi_level_percent": 53, "list_of_orders": [{"order": "the ground state's order (spins opposed in all of the Cr6–Fe pairs at 2.56 Å, all of the Cr4–Cr5 pairs at 2.56 Å, all of the Cr3–V pairs at 2.56 Å and all of the Cr2–Cr4 pairs at 2.56 Å)", "energy_meV_per_magnetic_atom": 0}, {"order": "the ground state's order (spins opposed in all of the Cr6–Fe pairs at 2.56 Å, all of the Cr4–Cr5 pairs at 2.56 Å, all of the Cr3–V pairs at 2.56 Å and all of the Cr2–Cr4 pairs at 2.56 Å) with other moments on Fe", "energy_meV_per_magnetic_atom": 3.4}, {"order": "spins opposed in none of the Cr6–Fe pairs at 2.56 Å, all of the Cr4–Cr5 pairs at 2.56 Å, half of the Cr3–V pairs at 2.56 Å and all of the Cr2–Cr4 pairs at 2.56 Å (0.4 μB on Fe)", "energy_meV_per_magnetic_atom": 110}]}, "ground_state": {"method": "r²SCAN", "program": "dft", "energy_above_hull_meV_per_atom": 59}, "notes_on_the_results": {"notes": ["By their coarse meshes of k-points, the list's energies can be several meV off.", "The magnetic order is undecided, since the lowest states are too close to rank with confidence. One of them has a net moment of 1.9 μB per formula unit, and the values are for another. Spins are opposed in all of the Cr6–Fe pairs at 2.56 Å and in all of the Cr4–Cr5 pairs at 2.56 Å.", "This is the lowest state found from 90 collinear starts. The list's distances and energies, per V or Cr or Fe atom, are from rougher runs with fewer k-points, on the structure relaxed from parallel spins. Some spins of a parallel start turned over by themselves, so there is no relaxed parallel state to compare with. The list leaves out further states, from +160 up."]}}